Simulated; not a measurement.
{"material": "amorphous Si₅₁Al₃₇B₁₂ oxynitride with 20% N", "family": "silicate glasses and oxynitrides", "design": {"base": "Si", "second": "B", "second_percent": 12, "third": "Al", "third_percent": 37, "fourth": null, "fourth_percent": 0, "nitrogen": 20}, "nominal_atomic_percent": {"Al": 14.26, "B": 4.62, "N": 12.29, "O": 49.18, "Si": 19.65}, "method": "One cell of this glass, which learned potentials quenched from the melt and DFT then relaxed. One cell's values scatter about the glass's. Springs kept the hot anions from pairing. So fast a quench leaves more disorder than a real glass has, and the composition may really crystallise or unmix. VASP then calculated the cells in r²SCAN+rVV10 at one k-point, without spin. A cell counts as relaxed if no force is over 0.15 eV/Å. A learned potential proposes how the ions follow a strain or a field, and directions in which it slides are pinned. That can leave one cell's modulus a fifth too high. The moduli are Voigt's averages, an upper bound. Neighbours are counted within 1.32 times the cation's usual distance to its three nearest anions, and their means are over the cations. The mean bond length averages each kind of bond's median. The formation energy is from the elements' crystals and molecules, whose runs had their own cutoff and k-meshes, with no correction. The electrons' responses are plain r²SCAN's. The spectrum is of independent electrons on a finer mesh, with the empty bands raised by HSE06's shift. Tauc's line is fitted where α is 30,000 to 200,000 per cm, and no gap is given where it ends well below the cells' lowest transitions. The index is at 633 nm, from ε∞ in a finite field, with that spectrum's dispersion.", "check_against_measurements": {"summary": "Against measurements on dense films and bulk glasses of oxides and oxynitrides, this method's mean error, and its root-mean-square error in a change, were: density 1% low and 5% (45 cases); Young's modulus 18% low and 21% (29 cases); index 1% high and 3% (34 cases); dielectric constant κ 3% low and 37% (76 cases); Tauc gap 13% low and 23% (31 cases, and 1 with no value). Over amorphous materials of all sorts, they were 1% high and 2% for 50 bond lengths, and 1% high and 13% for 53 coordination numbers. No formation energy or thermal conductivity was compared.", "properties": {"density": {"bar": "met", "least_change_taken_as_resolved": "12%"}, "Young's modulus": {"bar": "missed, with an error in a change of 21% (23% among films), against a bar of 11% and 64% for predicting no change", "least_change_taken_as_resolved": "26%"}, "refractive index": {"bar": "missed, with an error in a change of 4.1% among films, against a bar of 3.5% and 19% for predicting no change", "least_change_taken_as_resolved": "7%"}, "dielectric constant κ": {"bar": "missed, with an error in a change of 37% (45% among films), against a bar of 15% and 90% for predicting no change", "least_change_taken_as_resolved": "57%"}, "Tauc gap": {"bar": "missed, with an error in a change of 23%, against a bar of 9% and 39% for predicting no change", "least_change_taken_as_resolved": "26%"}, "mean bond length": {"bar": "missed, with an error in a change of 2.7% among films, against a bar of 2% and 22% for predicting no change", "least_change_taken_as_resolved": "4%"}, "mean coordination number": {"bar": "missed, with an error in a change of 13% (15% among films), against a bar of 10% and 69% for predicting no change", "least_change_taken_as_resolved": "17%"}}}, "atoms_in_the_cell": {"Al": 14, "B": 5, "N": 13, "O": 49, "Si": 20}, "density_g_per_cm3": 2.427, "youngs_modulus_gpa": 97.561, "mean_coordination": 3.974, "mean_bond_length_angstrom": 1.696, "formation_energy_ev_per_atom": -2.518, "bulk_modulus_gpa": 64.889, "shear_modulus_gpa": 39.043, "failures": [], "structure_from_the_learned_potential": {"cubic_cell_side_angstrom": 11.018, "positions_angstrom": {"Al": [[7.416, 5.591, 7.188], [7.269, 1.79, 1.275], [8.985, 2.695, 10.447], [7.438, 7.302, 3.214], [1.143, 10.275, 4.738], [6.367, 9.929, 2.891], [0.254, 5.219, 10.636], [6.144, 1.533, 3.862], [1.898, 7.719, 3.07], [1.133, 3.628, 3.717], [5.376, 4.271, 2.682], [3.045, 4.219, 10.054], [6.45, 7.936, 0.243], [7.705, 4.823, 1.495]], "B": [[2.472, 8.551, 9.042], [8.558, 9.725, 4.306], [9.688, 0.539, 5.649], [3.784, 6.212, 4.854], [8.93, 6.642, 5.248]], "N": [[8.525, 10.711, 5.331], [4.643, 3.43, 6.367], [3.277, 4.833, 8.422], [4.022, 0.657, 6.981], [4.823, 2.687, 3.556], [9.139, 7.056, 3.898], [5.349, 10.725, 9.204], [5.688, 10.923, 4.87], [4.205, 6.331, 6.235], [8.652, 5.489, 8.531], [6.783, 1.458, 6.77], [2.835, 10.761, 4.266], [2.554, 7.502, 8.094]], "O": [[8.13, 4.205, 10.791], [9.345, 2.703, 8.794], [6.686, 5.719, 2.746], [2.923, 2.915, 0.086], [10.705, 3.562, 0.138], [2.024, 5.243, 0.073], [7.32, 6.376, 0.138], [5.073, 1.391, 0.278], [2.525, 9.21, 1.967], [4.7, 8.166, 0.274], [0.779, 8.616, 4.34], [9.985, 6.435, 6.107], [2.37, 3.057, 4.801], [7.374, 1.497, 10.465], [6.658, 3.377, 1.718], [10.974, 0.145, 5.51], [1.503, 5.73, 6.481], [8.096, 3.891, 6.706], [2.822, 0.718, 1.541], [1.883, 4.781, 2.65], [10.671, 4.086, 7.09], [0.314, 7.518, 2.28], [5.931, 5.27, 7.954], [2.244, 8.449, 10.406], [4.767, 10.168, 2.376], [3.082, 7.136, 4.199], [7.497, 2.51, 4.423], [3.012, 0.819, 9.789], [0.018, 4.621, 4.553], [4.197, 5.015, 4.203], [4.321, 4.848, 1.349], [2.751, 9.767, 8.467], [9.628, 9.565, 3.444], [5.119, 8.17, 8.14], [3.883, 9.101, 6.052], [2.808, 6.959, 1.627], [7.056, 8.736, 9.827], [6.93, 9.738, 7.25], [0.742, 5.539, 9.01], [9.422, 1.788, 6.11], [9.074, 2.015, 1.112], [7.367, 9.002, 4.118], [0.205, 2.575, 2.674], [6.948, 0.587, 2.506], [5.288, 2.315, 8.802], [9.257, 4.427, 2.201], [6.89, 8.452, 1.883], [9.883, 6.208, 10.869], [7.636, 6.49, 5.708]], "Si": [[10.391, 8.083, 3.438], [8.511, 5.718, 10.189], [2.81, 5.312, 1.528], [5.172, 2.003, 7.166], [1.95, 5.892, 8.034], [3.425, 1.43, 0.225], [4.536, 4.931, 7.257], [7.938, 2.442, 5.942], [9.321, 4.034, 7.919], [6.953, 10.873, 6.1], [0.05, 5.215, 5.999], [3.271, 10.591, 2.605], [3.185, 8.255, 0.686], [3.926, 3.403, 4.764], [3.935, 7.823, 7.069], [3.741, 0.0, 8.587], [5.88, 1.198, 9.868], [6.169, 9.316, 8.634], [10.142, 3.196, 1.696], [4.091, 10.639, 5.517]]}}, "structure_relaxed_by_dft": {"cubic_cell_side_angstrom": 11.027, "positions_angstrom": {"Al": [[7.449, 5.59, 7.133], [7.313, 1.788, 1.332], [8.949, 2.695, 10.472], [7.431, 7.303, 3.237], [1.18, 10.243, 4.769], [6.339, 9.932, 2.929], [0.24, 5.267, 10.745], [6.157, 1.517, 3.879], [1.946, 7.713, 3.07], [1.16, 3.654, 3.734], [5.404, 4.255, 2.722], [2.541, 4.234, 9.885], [6.454, 7.956, 0.249], [7.705, 4.832, 1.504]], "B": [[2.473, 8.544, 9.085], [8.584, 9.709, 4.294], [9.716, 0.504, 5.647], [3.818, 6.227, 4.882], [8.932, 6.623, 5.183]], "N": [[8.549, 10.689, 5.324], [4.687, 3.437, 6.38], [3.324, 4.829, 8.403], [4.066, 0.641, 6.977], [4.838, 2.675, 3.597], [9.167, 7.059, 3.856], [5.347, 10.755, 9.251], [5.703, 10.878, 4.843], [4.204, 6.347, 6.271], [8.66, 5.482, 8.513], [6.801, 1.444, 6.71], [2.85, 10.774, 4.251], [2.51, 7.498, 8.125]], "O": [[8.153, 4.237, 10.807], [9.322, 2.693, 8.822], [6.705, 5.719, 2.758], [2.709, 2.966, 11.008], [10.712, 3.614, 0.167], [1.98, 5.333, 0.18], [7.34, 6.404, 0.133], [4.975, 1.515, 0.249], [2.536, 9.23, 1.97], [4.712, 8.207, 0.232], [0.793, 8.594, 4.328], [9.954, 6.415, 6.09], [2.383, 3.1, 4.84], [7.348, 1.515, 10.536], [6.694, 3.37, 1.755], [10.997, 0.085, 5.524], [1.439, 5.77, 6.503], [8.116, 3.876, 6.682], [2.784, 0.749, 1.495], [1.909, 4.846, 2.717], [10.671, 4.082, 7.112], [0.359, 7.502, 2.255], [5.988, 5.295, 7.942], [2.236, 8.432, 10.444], [4.768, 10.229, 2.331], [3.119, 7.156, 4.222], [7.543, 2.492, 4.383], [2.985, 0.865, 9.735], [11.021, 4.595, 4.565], [4.248, 5.024, 4.244], [4.34, 4.794, 1.423], [2.785, 9.754, 8.509], [9.647, 9.555, 3.411], [5.093, 8.213, 8.164], [3.826, 9.112, 6.068], [2.919, 6.976, 1.671], [7.068, 8.753, 9.839], [6.927, 9.75, 7.272], [0.978, 5.158, 9.113], [9.451, 1.765, 6.096], [9.099, 2.04, 1.132], [7.383, 8.989, 4.126], [0.231, 2.606, 2.684], [6.961, 0.568, 2.522], [5.36, 2.324, 8.777], [9.273, 4.465, 2.203], [6.851, 8.448, 1.908], [9.908, 6.292, 10.764], [7.622, 6.46, 5.62]], "Si": [[10.424, 8.077, 3.4], [8.508, 5.742, 10.167], [2.858, 5.315, 1.567], [5.211, 2.0, 7.158], [2.014, 5.857, 8.006], [3.329, 1.521, 0.168], [4.586, 4.933, 7.282], [7.971, 2.426, 5.908], [9.309, 4.011, 7.928], [6.972, 10.851, 6.089], [0.013, 5.202, 6.004], [3.268, 10.644, 2.572], [3.209, 8.269, 0.7], [3.95, 3.416, 4.793], [3.909, 7.84, 7.098], [3.748, 0.006, 8.589], [5.847, 1.241, 9.91], [6.159, 9.345, 8.665], [10.165, 3.227, 1.719], [4.101, 10.638, 5.51]]}}, "run_times": ["melt and quench on the learned potential PET-MAD-S 1.6 (with VASP's single points, to correct its pressure), 6 runs (99 to 101 atoms): 2,678 to 7,205 s each on 4 vCPUs (AMD EPYC, Intel Xeon).", "r²SCAN+rVV10 relaxation in VASP, 6 runs (99 to 101 atoms): 240 to 494 s each on 16 vCPUs (AMD EPYC, Intel Xeon).", "r²SCAN response to a field in VASP, 4 runs (99 to 101 atoms): 692 to 1,786 s each on 16 vCPUs (AMD EPYC, Intel Xeon).", "r²SCAN+rVV10 force constants in VASP, 4 runs (99 to 101 atoms): 485 to 717 s each on 16 vCPUs (AMD EPYC, Intel Xeon).", "r²SCAN+rVV10 elastic constants in VASP, 6 runs (99 to 101 atoms): 694 to 1,126 s each on 16 vCPUs (AMD EPYC, Intel Xeon).", "HSE06 levels in VASP, 4 runs (99 to 101 atoms): 101 to 154 s each on 16 vCPUs (AMD EPYC, Intel Xeon).", "r²SCAN optical spectrum in VASP, 4 runs (99 to 101 atoms): 536 to 888 s each on 16 vCPUs (AMD EPYC)."]}